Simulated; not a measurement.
{"formula": "Hf4CuSi4", "space_group": "C2/m", "property": "surface energy and work function", "of": {"face": "(0 0 1)", "termination": "half a plane of Cu, with HfSi at 1.25 Å beneath it as cut"}, "method": {"name": "r²SCAN on a slab", "program": "dft", "known_error": "In our r²SCAN tests, work functions were 0.2 eV too low on average and up to 0.7 (37 faces of 16 crystals), and five elements' mean surface energies within 21% of measurement; compounds' are untested."}, "notes": ["The surface stress is rough: in our test on one face of a metal, it went from 0.8 to 1.9 N/m with the mesh and the thickness.", "The cut leaves half of one plane on each side, and a face that ends in a whole plane can have very different values.", "The cut breaks 22.1 Hf–Cu (3.03 to 3.11 Å), 11.1 Cu–Si (2.36 Å), 11.1 Hf–Hf (3.28 Å) and 11.1 Hf–Si (2.77 Å) bonds per nm², for the two new faces together.", "The slab is bare and stoichiometric. A learned potential (PET-OMat) chose its cut and starting positions, from which r²SCAN relaxed it. A reconstruction may have been missed, and no other thickness was tried.", "The values leave out spin–orbit coupling."], "structure": {"cell": {"a": 9.683, "b": 3.735, "c": 8.621, "beta": 109.67}, "sites": [["Hf", "4i", 0.1083, 0, 0.3799], ["Hf", "4i", 0.2456, 0, 0.8422], ["Cu", "2a", 0, 0, 0], ["Si", "4i", 0.3859, 0, 0.3865], ["Si", "4i", 0.4627, 0, 0.1487]], "relaxed_in": "r²SCAN", "starting_structure": "a measured one from the Crystallography Open Database", "slab": {"atoms": 36, "thickness_A": 16.2, "surface_cell": {"a": 5.19, "b": 7.4, "gamma": 109.7}}}, "values": {"surface_energy_J_per_m2": 2.0, "work_function_eV": 4.14, "tensile_surface_stress_averaged_over_directions_N_per_m": 0.8, "outer_atoms_move_out_from_slab_middle_A": {"Cu": -0.41}}, "ground_state": {"method": "r²SCAN", "program": "dft", "energy_above_hull_meV_per_atom": 0, "magnetic_order": "none"}, "notes_on_the_results": {"notes": ["Another cut of this face gives 2.0 J/m²."]}, "run_times": {"this_property": ["The learned potential PET-OMat, first guess at the structure, which DFT may not use (9 atoms): 9 s on 4 vCPUs (Intel Xeon).", "The learned potential PET-OMat, screening and relaxations of candidate slabs, 4 runs (at most 112 atoms): from 45 s (1 face) to 2.3 min (15 faces) on 16 vCPUs, summing to 4.7 min.", "r²SCAN relaxation in a fixed cell (45 atoms, 28 k-points, cell with vacuum, 5 steps): 56 s on 16 vCPUs (AMD EPYC).", "r²SCAN single point, 3 runs: from 64 s (9 atoms, 1,485 k-points) to 81 s (45 atoms, 55 k-points, cell with vacuum) on 16 vCPUs, summing to 3.5 min.", "r²SCAN relaxation in a fixed cell, 3 runs (cell with vacuum): from 30 s (18 atoms, 100 k-points, 5 steps) to 96 s (54 atoms, 20 k-points, 6 steps) on 16 vCPUs (AMD EPYC), summing to 3.2 min.", "r²SCAN single point, 5 runs: from 36 s (18 atoms, 225 k-points, cell with vacuum) to 2.8 min (54 atoms, 42 k-points, cell with vacuum) on 16 vCPUs, summing to 7.2 min.", "Together these used 5.2 vCPU-hours.", "These runs were for 4 cuts of its faces together."]}}